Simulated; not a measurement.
{"formula": "Te0.875Se0.125O3", "space_group": "R-3c", "property": "random alloy", "of": {"alloy": "Te1-xSexO3", "x": 0.125}, "method": {"name": "r²SCAN on a special quasirandom cell of 128 atoms, at 0 K and without the entropy of mixing; the gap is HSE06's without spin–orbit coupling, self-consistent on one k-point, plus what a dense mesh adds in the end members, and with degenerate band edges averaged", "program": "The DFT code, and icet 4.0 for the arrangement", "known_error": "In our tests on 150 semiconductors to which it gave 1 to 4 eV, HSE06 missed the measured gap by 0.3 eV on average, and was up to about 1 eV too narrow in ionic ones."}, "notes": ["In our tests two codes' mixing energies differed by up to 1.3 meV per atom, which here would be 0.05 eV in the interaction parameter.", "The cell holds only 4 Se atoms, so it is a rough stand-in for a random alloy, above all for the bowing.", "The distances are means over each shared site's 6 nearest atoms.", "Coordinates of k are in the reciprocal axes of the conventional cell."], "caution": "Some of these results are doubtful; see the notes after them.", "structure": {"cell": {"a": 4.905, "c": 12.976}, "sites": [[{"Te": 0.875, "Se": 0.125}, "6b", 0, 0, 0], ["O", "18e", 0.3627, 0, 0.25]], "relaxed_in": "r²SCAN", "starting_structure": "one between the relaxed TeO3 and SeO3, both begun in the structure of TeO3, which is a measured one from the Crystallography Open Database"}, "values": {"band_gap_eV": 2.69, "band_gap_with_spin_orbit_eV": 2.7, "gap_type": null, "valence_top_at": "near k = (0.11, 0, 0.22)", "conduction_bottom_at": "Γ", "least_direct_gap_eV": 2.74, "bowing_at_this_x_eV": 1.48, "end_members_gaps_in_this_structure_eV": {"TeO3": 2.93, "SeO3": 2.25}, "mixing_energy_meV_per_atom": 8.0, "interaction_parameter_eV_per_shared_site": 0.293, "formation_energy_eV_per_atom": -0.83, "density_g_per_cm3": 6.25, "volume_Å3_per_atom": 11.27, "volume_above_vegards_law_percent": 0.0, "mean_nearest_neighbour_distances_Å": {"Te–O": 1.92, "Se–O": 1.82}}, "ground_state": {"method": "r²SCAN", "program": "dft", "energy_above_hull_meV_per_atom": 52}, "notes_on_the_results": {"notes": ["The direct and indirect gaps are too close to tell which is the smaller.", "Among measured and predicted phases the hull is of TeO3 (R-3c), SeO2 (P4_2/mbc) and solid O2 (C2/m), and lies 44 meV per atom below the end members in this structure, from which the mixing energy is taken.", "The structure is the supercell's average, in TeO3's symmetry, and the atoms lie up to 0.11 Å from its sites. A learned potential took the relaxation's first steps, and DFT finished it.", "The formation energy is relative to trigonal Te, trigonal Se and O₂ molecules."]}, "run_times": {"this_property": ["r²SCAN single point, 3 runs (8 atoms): from 5 s (432 k-points) to 9 s (100 k-points, spin-polarised) on 4 vCPUs, summing to 19 s.", "r²SCAN relaxation (8 atoms, 100 k-points, 8 steps): 6 s on 4 vCPUs (Intel Xeon 6975P-C).", "r²SCAN single point with band energies, 2 runs (8 atoms, 100 k-points): 5 s (bands at 102 k-points) and 5 s (bands at 14 k-points) on 4 vCPUs (Intel Xeon).", "r²SCAN+SOC single point with band energies (8 atoms, 4×4×4 k-mesh, bands at 10 k-points): 6 s on 4 vCPUs (AMD EPYC 9R45).", "The learned potential PET-MAD, first guess at the structure, which DFT may not use (8 atoms): 14 s on 4 vCPUs (AMD EPYC).", "r²SCAN single point, 4 runs (8 atoms): from 7 s (5×5×5 k-mesh, spin-polarised) to 8 s (128 k-points) on 4 vCPUs (Intel Xeon), summing to 30 s.", "r²SCAN relaxation (8 atoms, 5×5×5 k-mesh, 6 steps): 13 s on 4 vCPUs (Intel Xeon).", "r²SCAN relaxation (128 atoms, 2×2×2 k-mesh, 6 steps): 2.0 min on 16 vCPUs (Intel Xeon).", "r²SCAN single point with band energies, 4 runs (8 atoms): from 4 s (16 k-points, bands at 4 k-points) to 9 s (5×5×5 k-mesh, bands at 102 k-points) on 4 vCPUs (Intel Xeon), summing to 23 s.", "r²SCAN single point with band energies (128 atoms, 1 k-point, bands at 8 k-points): 53 s on 16 vCPUs (Intel Xeon).", "The learned potential PET-MAD, relaxations of the shaken end members, with the choice of their supercell (128 atoms): 28 s on 4 vCPUs (Intel Xeon).", "HSE06 single point with band energies, 4 runs (8 atoms, bands at 4 k-points): from 11 s (16 k-points) to 30 s (6×6×6 k-mesh) on 16 vCPUs (Intel Xeon), summing to 73 s.", "icet and the learned potential PET-MAD, search for a special quasirandom structure, and its relaxation to start DFT from (128 atoms): 56 s on 4 vCPUs (AMD EPYC).", "r²SCAN+SOC single point with band energies, 2 runs (8 atoms, 16 k-points, bands at 4 k-points): 9 to 11 s each on 4 vCPUs (Intel Xeon).", "HSE06 single point with unfolded bands (128 atoms, 1 k-point, bands at 4 k-points): 50 min on 16 vCPUs (Intel Xeon).", "Together these used 15 vCPU-hours.", "Of these, the runs added for a random alloy's supercell (methods run: r²SCAN, a learned potential, HSE06, r²SCAN+SOC) used 15 vCPU-hours.", "A calculation may also rest on runs that weren't added for it.", "Its runs, timed or not, include those on its pure end members."]}}